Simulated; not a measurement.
{"film": "amorphous In–Ga–Zn oxide (In:Ga:Zn = 3:2:1)", "defect": "an added H₂ molecule", "series": "H₂ molecules in amorphous In–Ga–Zn oxide (In:Ga:Zn = 3:2:1), from site to site", "method": "Plane-wave PAW DFT in our DFT code, at the one k-point (¼, ¼, ¼) and at the film's own fixed lattice. r²SCAN found the structures, with the middle of a smooth cutoff at 330 eV in the searches and then at 540 eV. HSE06, DD-PBE0 and HISS are single points at those structures, at 510 eV. DD-PBE0 has 1/ε∞ = 0.267 of exact exchange, by the film's calculated ε∞, and HISS is a double range-separated hybrid. An even number of electrons was relaxed without spin, and then tested for a lower magnetic state in r²SCAN, but in the hybrids only at saddles with a narrow gap. \"HSE06, relaxed\" is no single point, but has each structure converged again in HSE06. At each charge DFT relaxed starting structures about the site, and for a full shell that stayed there a learned potential proposed more. The lowest form at the site was taken, which needn't be the lowest in the cell. Where hops were searched, it then settled, step by step, into any lower minimum that it reaches with its electrons kept, either over less than 0.2 eV or, if that minimum is no hop away, by a way no higher than its lowest hop. Values are for the settled form unless they say otherwise. Only intact H₂ was searched, and a split pair may lie lower. Its turning is treated as a harmonic vibration, which is crude in a wide void. A formation energy has the Fermi level at the conduction edge, counts O from ½O₂ and H from ½H₂ at rest, and has Kumagai and Oba's correction for a charge's images. A level (q/q′) is the Fermi level at which those charges tie. Levels are counted from the same method's conduction edge in the perfect cell, with its atoms at rest, so a negative one is in the gap and a positive one in the band. That edge is at Γ, from a 2×2×2 mesh. Electrons that spread over more than a quarter of the atoms are the band's, and give no value. Atoms' shares and charges, lengths and harmonic wavenumbers are r²SCAN's. A free energy adds the ideal gas and three modes for each atom that comes or goes, and no other change in the film's vibrations or edges. To see whether the glass itself had relaxed, each full shell's form was undone, with any missing O put back in the best of up to 25 holes. A form one hop away wasn't, and may include such a gain. It's the end of one of the lowest few hops, and others may end lower. In, Ga and Zn count as bonded to O within 2.65, 2.35 and 2.5 Å, and to H within 2.45, 2.2 and 2.25. A bond to O is broken or made if it passes that by 0.15 Å on both sides. Coordinates are in Å from the O, the vacant site, the H or the middle of two H.", "film's_making": "The film is modelled by 8 cubic, periodic and stoichiometric cells of 174 atoms, with no surface and no hydrogen of their own. A learned potential cooled each from a melt, at 10 K/ps from 1,900 to 700 K, at no pressure. r²SCAN relaxed the cells to zero pressure, though a cube keeps a shear stress of about 1 GPa, and aged them: it put a vacancy (neutral, and +2) or a proton at each O, or a hydride beside each metal atom, relaxed, undid that and relaxed again, and kept any form that was over 0.04 eV lower with no O–O or metal–metal bond. A wider search can still find lower ones. A sputtered or ALD film isn't made so, and its structure may differ.", "known_errors": "At 34 sites r²SCAN's search was repeated with twice the effort and another seed. Of their 60 forms, 49 kept their energy within 0.05 eV. Seven came out lower, by up to 0.4 eV (about 30% of r²SCAN's gap), and four higher, by up to 0.75. Forms in five compositions were relaxed again in cells eight times as large, in r²SCAN at the lower cutoff and with no new search. Some bare vacancies then gave their electrons to the band, and fell by 0.4 to 1.5 eV (30% of r²SCAN's gap or more), so the small cell can hold forms that a film wouldn't. They were all three neutral ones whose filled level lay within 0.3 eV of the conduction edge, three of 13 from there to 0.7, and seven of nine at +1 within 0.6, but none of 13 deeper forms. With electrons kept at the defect, 39 levels moved by 0.05 eV (root mean square; 4% of that gap), and 81 formation energies by 0.06, but 20 others, in which more than five atoms move over 0.5 Å, by 0.18 (15%). At the same structures, 16 r²SCAN levels differed in VASP by 0.04 eV, and 40 formation energies by 0.07 (root mean squares; 3 and 5% of the gap). From each method's conduction edge, 29 levels lay on average 0.57 eV higher in r²SCAN than in the RPA with G₀W₀'s edge, and 0.40 higher in HSE06 (19 and 14% of G₀W₀'s gap). DD-PBE0's and HISS's differed from the RPA's by 2 and 5% of it (root mean squares), though their gaps are 17% wider.", "lab_check": "We found no measured energy of H₂ in such a film, so that is unchecked. In crystalline ZnO, r²SCAN's harmonic H–H stretch was 1.4% under the one that measured lines imply.", "cell": {"atoms": "In36 Ga24 Zn12 O102", "side_Å": 13.07, "film's_density_g/cm³": 6.15}, "site": "cell 7, site 144, an O that was chosen beside its cell's widest void", "cell's_gap_eV": {"r²SCAN": 1.29, "HSE06": 2.39, "DD-PBE0": 3.25, "HISS": 3.32, "HSE06, relaxed": 2.43}, "charges": [{"charge": "0", "starting_structures": "33, of which 6 went to another place or bonding", "hydrogen_is": "H₂", "hydrogen": [{"nearest_O_Å": 2.038, "other_H_Å": 0.751, "Bader_charge_e": 0.04}, {"nearest_O_Å": 2.195, "other_H_Å": 0.751, "Bader_charge_e": -0.07}], "from_the_chosen_site_Å": 2.23, "film's_change": {"furthest_move": "O by 0.12 Å"}, "atoms_within_3.5_Å_xyz": "H 0.21 -0.12 -0.29; H -0.21 0.12 0.29; O 0.37 -1.67 -1.60; Ga -0.96 -2.27 -0.40; O -0.27 1.19 2.20; In 1.42 1.75 1.18; O 0.81 2.47 -0.69; O -2.18 -1.16 -1.25; In -1.20 2.18 -1.60; O 2.84 0.24 0.97; O -0.64 -2.64 1.36; O -2.72 -0.39 1.43; In -1.20 -1.07 2.74; O -0.32 1.05 -3.02; O -2.72 1.72 -0.27; Ga -3.39 -0.08 -0.33; In -0.94 -0.95 -3.15", "H's_wavenumbers_cm⁻¹": [4218, 755, 673, 542, 416, 250], "formation_energy_eV": {"r²SCAN": 0.32, "HSE06": 0.43, "DD-PBE0": 0.42, "HISS": 0.38, "HSE06, relaxed": 0.43}, "a_lower_form_one_hop_away": {"hop": "from H₂ to one H on metal and a hydroxyl", "barrier_in_r²SCAN_eV": 0.65, "formation_energy_eV": {"r²SCAN": -0.24, "HSE06": -0.28, "DD-PBE0": -0.3, "HISS": -0.37, "HSE06, relaxed": -0.27}}, "to_add_for_a_free_energy_eV": {"for its H, against 0.05 bar of H₂": {"100 °C": 0.63, "250 °C": 0.85, "400 °C": 1.06}}}], "repeats": [{"method": "r²SCAN in VASP 6.6.1, with its usual PAW potentials (In_d, Ga_d, Zn, O and H), at 600 eV and at the same k-point and structures. Where a filled level lies within 0.5 eV of the conduction edge, the lower of a singlet and a triplet is taken. A charged cell's PBEsol start warns of BRMIX, as it begins from neutral atoms. The gases, the alignment, the gap and the edge are VASP's own, the last two from a run at Γ alone.", "cell's_gap_eV": 1.26, "formation_energy_by_charge_eV": {"0": 0.33}}], "note_on_the_runs": "A run of rough relaxations has up to four, with the time of all and the steps of the longest.", "run_times": ["rough r²SCAN relaxations of a search, in our DFT code, 10 runs (174 to 176 atoms): 59 to 731 s each on 4 vCPUs (AMD EPYC).", "relaxations with a learned potential, and not DFT (176 atoms): 7 s on one shared H100.", "r²SCAN relaxation and single point, in our DFT code (176 atoms): 169 s on 8 vCPUs (AMD EPYC).", "single points in HSE06, DD-PBE0, HISS, with the search for lower states, in our DFT code (176 atoms): 44 s on one H100.", "HSE06 relaxation and single point, in our DFT code (176 atoms): 30 s on one H100.", "r²SCAN force constants by finite differences, in our DFT code (176 atoms): 306 s on 8 vCPUs (AMD EPYC).", "the molecule H₂ in each method, in our DFT code (2 atoms): 179 s on 8 vCPUs (AMD EPYC).", "rough r²SCAN relaxations of a search, in our DFT code (174 atoms): 15 s on one H200.", "r²SCAN relaxation and single point, in our DFT code (174 atoms): 17 s on one H200.", "single points in HSE06, DD-PBE0, HISS, with the search for lower states, in our DFT code (174 atoms): 40 s on one H200.", "HSE06 relaxation and single point, in our DFT code (174 atoms): 29 s on one H200.", "single points in r²SCAN, HSE06, DD-PBE0, HISS, with the search for lower states, in our DFT code (174 atoms): 172 s on one H200.", "single points in HSE06, with the search for lower states, in our DFT code (174 atoms): 41 s on one H200."]}